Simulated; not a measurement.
{"formula": "MgFe2O4", "space_group": "Imma", "property": "the optical frequencies, with the atoms that move in each", "method": {"name": "lattice dynamics at Γ, starting from the crystal as relaxed in PBEsol", "program": "our DFT code", "run_in": "PBEsol", "as_run": ["Our DFT code calculated the vibrations at Γ by perturbation theory in PBEsol, for the relaxed crystal, in its magnetic order."], "in_general": "The harmonic frequencies at the zone centre of the primitive cell are calculated in the ground state's own method and magnetic order, for a metal or an insulator. They leave out the longitudinal shift, anharmonicity and the rest of the zone, so they can't show that a crystal is stable. Against 15 or more crystals' measurements, r²SCAN's and HSE06's highest frequency was typically 2 or 3% off, more if soft. Our DFT code gives the force constants, or VASP the forces on displaced atoms, from which our own scripts take them. The scripts impose the crystal's symmetry and the acoustic sum rule, and find the modes.", "caveats": ["The ground state's runs didn't search the filling of the open d or f shell, so a state of lower energy, perhaps with a gap, may have been missed.", "The real crystal is a cubic spinel that is mostly inverse, with Mg and Fe mixed on the octahedral sites. This is an ordered model of the wholly inverse one, in Imma, whose a and b axes lie at 45° to the cube's."]}, "notes": ["Our DFT code calculated the vibrations at Γ by perturbation theory in PBEsol, for the relaxed crystal, in its magnetic order."], "values": {"lowest_optical_vibration_at_Γ_in_cm⁻¹": 115, "highest_vibration_at_Γ_without_the_longitudinal_shift_in_cm⁻¹": 626}, "structure": {"cell": {"a": 5.817, "b": 5.945, "c": 8.205}, "sites": [["Mg", "4a", 0, 0, 0], ["Fe", "4c", 0.25, 0.25, 0.25], ["Fe", "4e", 0, 0.25, 0.622], ["O", "8h", 0, 0.0112, 0.2523], ["O", "8i", 0.2422, 0.25, 0.016]], "relaxed_in": "PBEsol", "starting_structure": "a guess, made by putting its elements into the structure of NiFe2O4 from the Materials Project"}, "notes_on_the_results": {"notes": ["Optical vibrations at Γ in cm⁻¹, each with the element that has the largest share of its kinetic energy: 115 (89% Fe), 149 (73% Fe), 183 (55% Mg), 184 (91% Fe), 199 (73% Fe), 199 (78% Fe), 200 (81% Fe), 205 (71% Fe), 231 (42% Fe), 242 (100% O), 252 (51% Mg), 266 (63% Fe), 284 (79% O), 294 (100% O), 300 (99% O), 314 (100% O), 338 (100% O), 361 (57% Fe), 363 (52% Fe), 374 (70% O), 396 (59% Mg), 398 (44% Mg), 405 (49% O), 420 (56% O), 423 (93% O), 438 (54% Mg), 439 (82% O), 445 (88% O), 463 (75% Mg), 470 (89% O), 488 (86% O), 499 (88% O), 527 (92% O), 532 (84% O), 543 (84% O), 544 (90% O), 551 (86% O), 600 (100% O), 626 (97% O).", "Each element's frequency in cm⁻¹, if one of its atoms moved in every primitive cell, all in step, with the other atoms held, as a root mean square over sites and directions: Mg 353, Fe 270 and O 424. The root mean square of all the frequencies at Γ, with the three acoustic ones as zero, is 376 cm⁻¹."]}, "run_times": {"this_calculation": ["Our DFT code, PBEsol DFPT Γ-point phonons with their ground state (14 atoms, 600 k-points, spin-polarised): 31 min on 16 vCPUs (AMD EPYC)."]}}